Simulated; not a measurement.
{"material": "amorphous SiO₂/largely crystalline HfO₂ with an oxide layer of 75% Sr and 25% Ho", "family": "dipole layers between amorphous silica and largely crystalline hafnia", "design": {"dopant": "Sr", "codopant": "Ho", "share": 25}, "added_cations_1e14_per_cm2": {"Ho": 1.81, "Sr": 5.44}, "method": "Learned potentials made this structure. NEP89 quenched the two films, and PET-MAD relaxed them, and then, with every mass set to 25 u, melted the middle of the stack at 5000 K, held it at 3200 K for 4.5 ps, cooled it to 1400 K in 9 ps and then to 100 K, and relaxed it. r²SCAN in our DFT code at 500 eV (PAW, Γ point, dipole correction) then relaxed it for up to 12 steps, towards 0.12 eV/Å. Atoms tagged 0 stayed where the potentials put them, and those tagged 2 moved as one body. The undoped stacks' and crystalline oxides' values were calculated beforehand in our DFT code, with the same PAW files. A threshold shift is the vacuum step of a blank, which is the same stack with a layer of HfO₂, less this stack's. The learned potential is poor for open 4f shells, so it melted Y in place of Ho, and only the DFT relaxation tells the two apart. There Ho is trivalent, with its 4f electrons held in the core, so their levels are left out of the gap.", "check_against_measurements": "This method missed its check: for six elements, differences between mean shifts were 0.32 V off, where 0.25 was allowed and predicting no change gives 0.44. That supports a large change's direction, and not its size. The other quantities are unchecked. No measured shift was compared for Ho. Measured with Sr alone, in other stacks: the most negative of five caps of unknown dose (Kirsch et al., Applied Physics Letters, 2008), whose shifts were 0.25 to 0.6 V in size (Sivasubramani et al., VLSI Symposium 2007).", "limits": "There is no silicon channel, gate metal or fixed charge, and the layer was put at the interface by hand. The potentials have no explicit long-range electrostatics. PET-MAD's energies favour large dipoles more than r²SCAN's do, so it probably exaggerates differences between layers. The slab's free faces can set its gap. The melt's height is fixed by an assumed volume for each oxide, which the added thickness mostly repeats.", "note": "This is one small glass. Its step scatters from glass to glass by 0.6 to 1.2 V, depending on the layer, so only the mean of many is a prediction. A state's shares are as our DFT code divides it among the atoms, and another division would give other shares.", "caution": "Some of these results are doubtful; see the notes after them.", "zero_of_the_shifts": "The blank only adds HfO₂ to HfO₂, which should shift nothing, yet its vacuum step lies 0.26 ± 0.05 V from that of the stack with no layer, for an unknown cause. So the zero of these shifts is unsure by about that much, and those from the blank were mostly more negative than the measured ones.", "threshold_shift_of_all_cells_V": {"mean": -0.954, "standard_error": 0.081, "cells": 128, "mean_from_the_stack_with_no_layer": -0.689}, "r2SCAN": {"vacuum_step_hafnia_less_silica_eV": 0.145, "slab_gap_eV": 3.771, "highest_filled_state_shares": {"O": 0.95, "Si": 0.0, "Hf": 0.03, "Sr": 0.01, "Ho": 0.01}, "lowest_empty_state_shares": {"O": 0.69, "Si": 0.2, "Hf": 0.02, "Sr": 0.09, "Ho": 0.0}, "threshold_shift_V": -1.2, "largest_force_left_eV_per_angstrom": 0.371, "dopants": {"Ho": {"effective_coordination_number": 6.07, "oxygen_bond_angstrom": 2.311, "share_of_its_oxygens_on_Si": 0.18, "share_of_its_oxygens_on_Hf": 0.82}, "Sr": {"effective_coordination_number": 5.02, "oxygen_bond_angstrom": 2.564, "share_of_its_oxygens_on_Si": 0.55, "share_of_its_oxygens_on_Hf": 0.5}}, "Si_O_Si_bridges": 44, "oxygens_on_one_Si": 8, "O_O_bonds": 0}, "structure_from_the_learned_potentials": {"cell_angstrom": [10.5, 10.5, 29.0], "elements": "O Si O O O Si Si Si Si O O Si O O Si O O Si O O O Si O O O O O Si Si Si O O O O O Si O Si O Si O O O Si Si O O O Si Si O O Si O Si O O O O O O Si O O Si O O O O O O Si Hf O O Hf O Hf O Hf O O Hf O Hf O O O O O Hf Hf Hf O O Hf O O O Hf O Hf O Hf O O O O Hf Hf Hf Hf O Hf O O O Hf O O O O O Hf O Hf O O O O Hf O O O O Hf O O O O O Hf O O O Sr Sr Ho O Sr O O Ho Sr O Sr O O Sr O O", "tags": "00010110100001111010110111100011010001011100000110011110100001100101011122221121112222111111222122112222111122111222211221212211111221112122221111111111111111111", "positions_angstrom": [[9.705, 2.914, 5.278], [5.353, 4.503, 6.689], [2.316, 9.972, 5.803], [5.881, 3.564, 10.636], [0.91, 6.389, 7.619], [1.029, 6.658, 14.617], [3.948, 1.001, 13.403], [0.956, 6.766, 6.019], [1.888, 7.085, 11.756], [6.154, 0.969, 7.884], [7.594, 1.298, 5.716], [10.492, 2.656, 8.428], [0.578, 3.699, 7.333], [7.895, 8.414, 10.203], [4.577, 2.571, 10.946], [1.502, 7.138, 10.155], [1.952, 10.131, 10.283], [9.18, 1.547, 6.055], [5.717, 10.112, 10.025], [6.654, 5.392, 6.31], [0.754, 4.502, 11.492], [1.797, 9.9, 11.876], [1.204, 1.643, 8.806], [0.204, 9.725, 12.245], [0.79, 6.787, 12.928], [4.992, 1.567, 12.164], [9.956, 6.826, 15.102], [7.882, 5.614, 7.315], [3.874, 9.891, 6.339], [2.011, 6.292, 8.804], [1.439, 5.156, 15.223], [6.6, 6.094, 10.138], [5.508, 2.968, 6.172], [2.969, 5.854, 11.819], [10.183, 0.298, 5.705], [0.75, 9.684, 6.268], [4.953, 0.424, 5.637], [7.964, 6.93, 9.617], [9.308, 1.839, 7.653], [2.304, 4.571, 11.015], [9.931, 0.265, 10.044], [3.231, 3.328, 11.403], [0.666, 5.363, 5.196], [6.073, 1.426, 6.319], [3.725, 6.947, 6.502], [9.153, 5.271, 6.47], [5.13, 4.514, 8.31], [2.307, 4.811, 9.411], [9.708, 4.586, 10.85], [10.303, 4.247, 6.012], [4.221, 5.457, 6.044], [9.838, 3.439, 9.697], [0.833, 0.124, 9.221], [7.937, 0.008, 11.676], [6.295, 4.639, 9.44], [3.804, 10.355, 7.904], [9.764, 1.636, 12.529], [2.442, 7.147, 5.566], [4.506, 8.368, 6.265], [0.769, 9.697, 7.902], [0.193, 8.203, 5.802], [6.84, 9.388, 11.037], [6.323, 8.483, 12.246], [7.91, 7.113, 7.966], [4.909, 0.551, 8.853], [2.595, 8.497, 12.171], [7.689, 4.542, 8.536], [4.226, 1.789, 9.599], [3.37, 6.848, 8.098], [2.482, 0.608, 12.7], [9.282, 6.095, 10.192], [9.578, 0.327, 11.645], [0.897, 6.639, 23.365], [0.888, 2.637, 21.797], [0.897, 5.162, 21.981], [4.395, 1.385, 23.378], [3.815, 1.148, 19.065], [2.147, 2.147, 18.355], [2.646, 5.489, 23.797], [0.968, 5.071, 19.656], [6.041, 9.111, 20.198], [8.496, 1.693, 18.482], [6.144, 4.048, 22.271], [6.147, 0.237, 23.804], [0.893, 1.382, 23.377], [7.893, 10.416, 21.983], [9.955, 6.568, 19.816], [9.031, 0.476, 16.315], [2.628, 8.991, 20.053], [6.664, 6.975, 15.176], [2.798, 5.21, 16.965], [4.607, 2.869, 19.768], [7.895, 6.638, 23.368], [4.391, 7.886, 21.79], [0.895, 10.417, 21.976], [7.854, 3.132, 19.653], [2.644, 2.679, 23.752], [7.89, 2.638, 21.792], [6.548, 2.737, 15.057], [7.959, 2.246, 16.499], [6.147, 7.928, 23.745], [7.894, 1.387, 23.376], [4.396, 10.413, 21.989], [2.645, 4.047, 22.276], [0.403, 9.002, 17.724], [0.688, 1.016, 18.814], [5.916, 1.339, 17.065], [6.14, 4.141, 20.157], [6.144, 9.3, 22.273], [9.644, 9.303, 22.262], [4.657, 2.649, 15.98], [4.26, 7.71, 19.552], [1.106, 6.322, 17.858], [4.395, 6.633, 23.372], [2.638, 7.931, 23.742], [9.637, 2.683, 23.754], [7.89, 7.888, 21.783], [0.89, 8.006, 19.492], [9.664, 3.948, 20.099], [9.646, 5.493, 23.795], [4.394, 5.162, 21.982], [4.418, 4.671, 15.778], [9.645, 7.934, 23.733], [5.79, 0.024, 18.672], [4.391, 2.634, 21.792], [2.643, 9.299, 22.268], [6.151, 6.772, 19.228], [3.951, 3.555, 17.88], [7.577, 4.003, 17.703], [2.619, 1.648, 16.483], [7.896, 7.737, 19.498], [9.646, 0.239, 23.793], [6.145, 5.487, 23.796], [9.635, 9.197, 20.046], [2.593, 3.65, 20.105], [9.611, 10.477, 18.315], [2.64, 0.236, 23.796], [7.659, 9.419, 18.246], [7.894, 5.166, 21.98], [0.897, 7.888, 21.779], [6.142, 2.679, 23.747], [9.643, 4.05, 22.276], [6.257, 1.64, 19.832], [4.514, 9.103, 18.045], [3.654, 2.358, 14.218], [8.371, 8.571, 16.025], [7.474, 2.455, 12.83], [6.181, 5.876, 17.118], [2.222, 7.647, 15.054], [0.891, 2.606, 14.471], [8.268, 6.78, 17.657], [1.201, 3.93, 17.852], [9.789, 5.287, 16.864], [2.59, 9.534, 16.657], [4.006, 6.54, 17.735], [4.67, 7.907, 13.93], [8.644, 4.435, 12.033], [9.412, 3.392, 15.691], [8.118, 6.606, 13.171], [2.413, 6.455, 19.975], [4.466, 10.281, 14.261]]}, "structure_after_r2SCAN": {"cell_angstrom": [10.5, 10.5, 29.0], "elements": "O Si O O O Si Si Si Si O O Si O O Si O O Si O O O Si O O O O O Si Si Si O O O O O Si O Si O Si O O O Si Si O O O Si Si O O Si O Si O O O O O O Si O O Si O O O O O O Si Hf O O Hf O Hf O Hf O O Hf O Hf O O O O O Hf Hf Hf O O Hf O O O Hf O Hf O Hf O O O O Hf Hf Hf Hf O Hf O O O Hf O O O O O Hf O Hf O O O O Hf O O O O Hf O O O O O Hf O O O Sr Sr Ho O Sr O O Ho Sr O Sr O O Sr O O", "tags": "00010110100001111010110111100011010001011100000110011110100001100101011122221121112222111111222122112222111122111222211221212211111221112122221111111111111111111", "positions_angstrom": [[9.705, 2.914, 5.278], [5.353, 4.503, 6.689], [2.316, 9.972, 5.803], [5.896, 3.587, 10.6], [0.91, 6.389, 7.619], [0.397, 7.43, 14.202], [3.929, 1.214, 13.312], [0.956, 6.766, 6.019], [1.779, 7.238, 11.618], [6.154, 0.969, 7.884], [7.594, 1.298, 5.716], [10.492, 2.656, 8.428], [0.578, 3.699, 7.333], [7.805, 8.428, 10.23], [4.561, 2.64, 10.868], [1.495, 7.255, 10.021], [1.933, 10.18, 10.247], [9.18, 1.547, 6.055], [5.684, 10.143, 10.017], [6.654, 5.392, 6.31], [0.68, 4.513, 11.543], [1.778, 10.013, 11.843], [1.204, 1.643, 8.806], [0.201, 9.92, 12.246], [0.474, 7.165, 12.558], [4.998, 1.639, 12.075], [9.355, 7.81, 14.594], [7.882, 5.614, 7.315], [3.874, 9.891, 6.339], [2.011, 6.292, 8.804], [0.624, 5.99, 14.938], [6.584, 6.112, 10.122], [5.508, 2.968, 6.172], [2.788, 5.963, 11.81], [10.183, 0.298, 5.705], [0.75, 9.684, 6.268], [4.953, 0.424, 5.637], [7.954, 6.963, 9.632], [9.308, 1.839, 7.653], [2.229, 4.633, 11.046], [9.873, 0.25, 9.984], [3.248, 3.441, 11.319], [0.666, 5.363, 5.196], [6.073, 1.426, 6.319], [3.725, 6.947, 6.502], [9.153, 5.271, 6.47], [5.13, 4.514, 8.31], [2.22, 4.828, 9.434], [9.654, 4.619, 10.813], [10.303, 4.247, 6.012], [4.221, 5.457, 6.044], [9.859, 3.468, 9.669], [0.798, 0.132, 9.208], [7.9, 0.014, 11.693], [6.304, 4.664, 9.428], [3.804, 10.355, 7.904], [9.657, 1.803, 12.331], [2.442, 7.147, 5.566], [4.506, 8.368, 6.265], [0.769, 9.697, 7.902], [0.193, 8.203, 5.802], [6.768, 9.411, 11.07], [6.116, 8.614, 12.275], [7.91, 7.113, 7.966], [4.909, 0.551, 8.853], [2.561, 8.592, 12.073], [7.689, 4.542, 8.536], [4.221, 1.828, 9.536], [3.37, 6.848, 8.098], [2.518, 0.689, 12.627], [9.28, 6.103, 10.116], [9.526, 0.411, 11.586], [0.466, 8.103, 22.721], [0.457, 4.1, 21.153], [0.465, 6.626, 21.337], [3.963, 2.849, 22.734], [3.36, 2.529, 18.419], [1.629, 3.45, 17.8], [2.215, 6.952, 23.153], [0.503, 6.434, 19.081], [5.748, 10.626, 19.574], [8.025, 2.883, 17.837], [5.713, 5.512, 21.627], [5.715, 1.7, 23.16], [0.462, 2.846, 22.733], [7.461, 11.879, 21.339], [9.505, 7.996, 19.349], [8.416, 1.839, 15.426], [2.135, 10.417, 19.406], [6.197, 7.428, 15.106], [2.229, 6.522, 16.333], [4.166, 4.231, 19.116], [7.464, 8.102, 22.724], [3.96, 9.349, 21.146], [0.463, 11.881, 21.332], [7.44, 4.33, 19.065], [2.212, 4.142, 23.108], [7.459, 4.102, 21.148], [6.05, 4.125, 14.379], [7.351, 3.534, 15.924], [5.716, 9.392, 23.101], [7.463, 2.85, 22.732], [3.964, 11.877, 21.345], [2.213, 5.51, 21.632], [-0.029, 10.267, 17.013], [0.166, 2.278, 17.93], [5.44, 2.708, 16.424], [5.75, 5.509, 19.422], [5.713, 10.764, 21.629], [9.212, 10.766, 21.618], [4.114, 3.936, 15.324], [3.698, 9.038, 18.969], [0.538, 7.593, 17.335], [3.964, 8.097, 22.728], [2.207, 9.395, 23.099], [9.206, 4.146, 23.11], [7.459, 9.352, 21.139], [0.398, 9.381, 18.873], [9.203, 5.331, 19.423], [9.214, 6.957, 23.151], [3.963, 6.626, 21.338], [3.464, 5.804, 14.83], [9.214, 9.397, 23.089], [5.355, 1.34, 18.038], [3.96, 4.098, 21.148], [2.212, 10.763, 21.624], [5.619, 8.214, 18.898], [3.687, 5.0, 17.216], [7.226, 5.225, 17.176], [2.077, 3.113, 15.908], [7.447, 9.159, 18.956], [9.215, 1.702, 23.149], [5.714, 6.95, 23.152], [9.142, 10.625, 19.315], [2.202, 5.084, 19.467], [9.087, 11.674, 17.444], [2.209, 1.7, 23.152], [7.177, 10.674, 17.454], [7.463, 6.629, 21.336], [0.466, 9.351, 21.135], [5.71, 4.143, 23.103], [9.212, 5.514, 21.632], [5.794, 2.988, 19.195], [4.048, 10.44, 17.495], [3.554, 2.632, 13.913], [7.541, 9.43, 15.282], [7.394, 2.476, 12.769], [5.709, 6.911, 17.169], [1.676, 8.27, 14.779], [0.166, 3.601, 14.179], [7.745, 7.985, 17.303], [0.704, 5.214, 17.37], [9.198, 6.442, 16.469], [2.214, 10.696, 16.037], [3.551, 7.825, 17.092], [4.259, 8.096, 13.939], [8.568, 4.42, 11.951], [8.71, 4.742, 15.044], [7.322, 6.206, 13.386], [1.968, 7.885, 19.349], [4.453, 10.582, 14.269]]}, "notes_on_the_results": {"known_limit": "Where our DFT code holds a lanthanide's 4f shell in the core, it uses pslibrary's PAW files with an added f projector. That projector was set by agreement with VASP, so a repeat in VASP isn't wholly independent. "}, "run_times": ["melt and quench of 2 cells with the learned potential PET-MAD, 64 runs (161 atoms): 2,515 to 6,656 s each on 4 vCPUs (AMD EPYC, Intel Xeon).", "r²SCAN relaxation in our DFT code, 128 runs (161 atoms): 128 to 1,848 s each on 16 vCPUs (AMD EPYC, Intel Xeon).", "HSE06 single point in our DFT code, 4 runs (161 atoms): 502 to 836 s each on 16 vCPUs (AMD EPYC, Intel Xeon)."]}